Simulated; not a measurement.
{"formula": "MnNi12Sn3", "space_group": "P4/mmm", "property": "orbital make-up of the electronic states", "method": {"name": "r²SCAN, with Löwdin's projections of the states", "program": "our DFT code", "known_error": "In our tests on 61 crystals, our DFT code and VASP agreed within 0.05 eV on a centre and 1 point on a share nine times in ten, but another choice of orbitals often changes a share by 10 to 60% of itself, and typically moves a centre by 0.1 eV, or by 0.3 for an early metal's d and 0.7 for a metal's p."}, "notes": ["Our DFT code projects the states on free atoms' orbitals, made orthogonal by Löwdin's method, and our own script averages over energy, so counts and shares are approximate.", "A shell's centre is the mean energy of the middle 80% of its filled states, over all its element's atoms, and its marks are the means around their 10% and 90% points. Its count includes its share of the bonds, so a formally empty shell has one too.", "Energies are from the Fermi level, and states are counted down to −12 eV, or −17 for Sn 5s and Sn 5p. A shell may have gaps between its marks, so its centre is a mean and needn't be a level. Weight in a distant band can pull a mark far out, and the centre too.", "Densities of states are of both spins, and are converged to about 5%, except beside narrow peaks and in dips. Those at the Fermi level are averaged over about 0.1 eV, so beside a steep edge they take in its tail.", "The rest of the states lies in shells that aren't named, such as most elements' outer s, or in no orbital, as between the atoms. Most metals' empty p shells aren't projected on, so their neighbours' counts and shares take in part of that weight.", "These states are calculated without spin–orbit coupling, which would split Sn 5p.", "The remaining notes are on the crystal's structure and ground state.", "r²SCAN can give a metal moments that are too large, or that the real one lacks, and can choose the wrong order."], "caution": "The crystal's structure or ground state is in some doubt; see the notes after the results.", "values": {"filled_shells": {"Mn 3d": {"electrons_per_atom": 5.7, "centre_eV": -2.6, "lower_mark_eV": -4.5, "upper_mark_eV": -0.7}, "Ni 3d": {"electrons_per_atom": 8.9, "centre_eV": -1.9, "lower_mark_eV": -3.6, "upper_mark_eV": -0.7}, "Sn 5s": {"electrons_per_atom": 1.5, "centre_eV": -8.58, "lower_mark_eV": -10.7, "upper_mark_eV": -3.0}, "Sn 5p": {"electrons_per_atom": 3.0, "centre_eV": -4.58, "lower_mark_eV": -7.2, "upper_mark_eV": -1.9}}, "states_at_the_fermi_level_per_eV_per_atom": 0.65, "mean_states_per_eV_per_atom_in_ranges_from_the_fermi_level": {"−1.5 to 0 eV": 2.08, "−0.3 to 0 eV": 0.74, "0 to 0.3 eV": 0.46, "0 to 1.5 eV": 0.45}, "shares_at_the_fermi_level_percent": {"Ni 3d": 85, "Sn 5p": 5, "Mn 3d": 2, "Sn 5s": 1, "the rest": 7}, "states_at_the_fermi_level_per_eV_per_atom_of_its_element": {"Mn 3d": 0.21, "Ni 3d": 0.73, "Sn 5s": 0.048, "Sn 5p": 0.18}}, "structure": {"cell": {"a": 3.665, "c": 14.566}, "sites": [["Mn", "1a", 0, 0, 0], ["Ni", "1c", 0.5, 0.5, 0], ["Ni", "1d", 0.5, 0.5, 0.5], ["Ni", "2h", 0.5, 0.5, 0.2466], ["Ni", "4i", 0, 0.5, 0.1165], ["Ni", "4i", 0, 0.5, 0.3722], ["Sn", "1b", 0, 0, 0.5], ["Sn", "2g", 0, 0, 0.2439]], "relaxed_in": "r²SCAN", "starting_structure": "a calculated one from the Alexandria database"}, "ground_state": {"method": "r²SCAN", "program": "our DFT code", "energy_above_hull_meV_per_atom": 19, "magnetic_order": "ferromagnetic", "kind_of_order_is_decided_in_this_method": false}, "notes_on_the_results": {"notes": ["Within 1.5 eV of the Fermi level the density of states, per eV and atom and averaged over about 0.1 eV, is highest (3.46) at −1.20 eV. It stays above half of that from −1.68 to −0.63 eV, which reaches beyond those 1.5 eV. Within 1.5 eV of the Fermi level it is lowest (0.35) at +1.05 eV.", "The remaining notes are on the crystal's structure and ground state.", "The magnetic order is undecided, since the lowest states are too close to rank with confidence."]}, "run_times": {"this_property": ["Our DFT code, r²SCAN single point with density of states (16 atoms, 300 k-points, 1,620-point k-mesh for the density of states, spin-polarised): 2.5 min on 16 vCPUs (Intel Xeon)."]}}